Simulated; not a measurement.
{"formula": "La2Au3Sn", "space_group": "Pmm2", "property": "Bader charges", "method": {"name": "r²SCAN, with Bader's analysis of the density", "program": "our DFT code", "known_error": "In our tests on over 100 crystals, our DFT code's and VASP's mean charges of an element differed by 0.01 e in the median, and by about 0.3 e at most, in perchlorates, where our DFT code's match a calculation with all the electrons."}, "notes": ["Sites are numbered by element in the order of the structure's list, and are given only where an element's atoms differ by 0.05 e or more.", "A Bader charge is not an oxidation state: in a salt it's usually smaller, and in an alloy it also counts how the atoms share the space.", "Our own script averages the atoms' charges, and gives any maximum of the density on a bond between two like atoms of a non-metal or metalloid to those atoms.", "Electrons between the atoms, as in an electride, count as an atom's unless the density has a maximum there.", "The values leave out spin–orbit coupling."], "values": {"mean_charges_e": {"La": 1.62, "Au": -0.98, "Sn": -0.32}, "charges_of_unlike_sites_e": {"La1": 1.59, "La2": 1.66, "Au1": -0.91, "Au2": -1.02, "Au3": -1.0}, "mean_basin_volumes_Å3": {"La": 22.1, "Au": 26.6, "Sn": 27.1}}, "structure": {"cell": {"a": 3.78, "b": 4.712, "c": 8.481}, "sites": [["La", "1a", 0, 0, 0], ["La", "1b", 0, 0.5, 0.4644], ["Au", "1c", 0.5, 0, 0.3172], ["Au", "1c", 0.5, 0, 0.6444], ["Au", "1d", 0.5, 0.5, 0.1412], ["Sn", "1d", 0.5, 0.5, 0.8087]], "relaxed_in": "r²SCAN", "starting_structure": "a calculated one from the Alexandria database"}, "ground_state": {"method": "r²SCAN", "program": "our DFT code", "energy_above_hull_meV_per_atom": 17, "magnetic_order": "none"}, "run_times": {"this_property": ["Our DFT code, r²SCAN single point with Bader charges (6 atoms, 576 k-points): 44 s on 4 vCPUs (AMD EPYC)."]}}